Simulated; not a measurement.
{"formula": "Rb2ZrF6", "space_group": "P-3m1", "property": "the optical frequencies, with the atoms that move in each", "method": {"name": "lattice dynamics at Γ, starting from the crystal as relaxed in HSEsol", "program": "our DFT code", "run_in": "HSEsol", "as_run": ["Our DFT code calculated the vibrations at Γ by perturbation theory in HSEsol, for the relaxed crystal."], "in_general": "The harmonic frequencies at the zone centre of the primitive cell are calculated in the ground state's own method and magnetic order, for a metal or an insulator. They leave out the longitudinal shift, anharmonicity and the rest of the zone, so they can't show that a crystal is stable. Against 15 or more crystals' measurements, r²SCAN's and HSE06's highest frequency was typically 2 or 3% off, more if soft. Our DFT code gives the force constants, or VASP the forces on displaced atoms, from which our own scripts take them. The scripts impose the crystal's symmetry and the acoustic sum rule, and find the modes."}, "notes": ["Our DFT code calculated the vibrations at Γ by perturbation theory in HSEsol, for the relaxed crystal."], "caution": "Some of these results are doubtful; see the notes after them.", "structure": {"cell": {"a": 6.103, "c": 4.756}, "sites": [["Rb", "2d", "1/3", "2/3", 0.3067], ["Zr", "1a", 0, 0, 0], ["F", "6i", 0.1582, 0.8418, 0.7701]], "relaxed_in": "HSEsol", "starting_structure": "a measured one from the Crystallography Open Database"}, "values": {"lowest_optical_vibration_at_Γ_in_cm⁻¹": -5, "highest_vibration_at_Γ_without_the_longitudinal_shift_in_cm⁻¹": 592}, "notes_on_the_results": {"notes": ["Optical vibrations at Γ in cm⁻¹, each with the element that has the largest share of its kinetic energy: 5i (100% F), 66 (100% Rb), 70 (×2, 98% F), 75 (54% Rb), 78 (×2, 53% Rb), 78 (×2, 97% Rb), 140 (×2, 99% F), 143 (100% F), 165 (64% F), 217 (×2, 65% F), 229 (×2, 99% F), 250 (100% F), 472 (×2, 100% F), 499 (76% F), 509 (×2, 70% F), 592 (100% F). In a polar crystal these are the transverse frequencies.", "The lowest frequency is too near zero to tell whether the crystal would distort, since for such a vibration a real one under 29 cm⁻¹ can't be told from an imaginary one.", "With an imaginary vibration, no element's frequency in step with its copies is given, nor the root mean square of all."], "on_the_method": {"caveats": ["The lowest frequency is too near zero to tell whether the crystal would distort, since for such a vibration a real one under 29 cm⁻¹ can't be told from an imaginary one."]}}, "run_times": {"this_calculation": ["Our DFT code, HSEsol DFPT Γ-point phonons with their ground state (9 atoms, 80 k-points): 4.8 min on 16 vCPUs (AMD EPYC)."]}}